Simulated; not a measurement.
{"property": "capture of carriers at a defect's level", "host": "monoclinic HfO₂", "formula": "HfO2", "space_group": "P2_1/c", "defect": "Ba on a site of Hf next to an interstitial Cu", "symbol": "Ba_Hf–Cu_i", "level": "(+3/+2)", "series": ["Capture at the levels of Ba_Hf–Cu_i in monoclinic HfO₂", "Capture at the (+3/+2) level of Ba_Hf in monoclinic HfO₂, alone and with a neighbouring defect", "Capture at the (+3/+2) level of Cu_i in monoclinic HfO₂, alone and with a neighbouring defect"], "method": "Every value is calculated by DFT, and not measured, in our plane-wave PAW DFT code. Each is under its method's name: the screened hybrid HSE06; DD-r²SCAN, which is r²SCAN with a share of 1/ε∞ = 0.22 of unscreened exact exchange; the middle-range hybrid HISS; or plain r²SCAN, whose gap is too narrow. The cell has 144 sites, on r²SCAN's lattice, with one mean-value k-point and smooth cutoffs centred on 510 eV (HSE06 and HISS) and 540 eV (DD-r²SCAN and r²SCAN). Each charge's start came from a search of many sites, shapes and spins in r²SCAN and HSE06, on an earlier build. HSE06 relaxed those starts. To find two states that a downhill path joins, one charge's structure is then given the other charge and relaxed. Each method relaxed both states at those spins, and followed each along the line through the minima, with closed shells kept unpolarised. Lower electronic states were searched for at both minima's structures, and not at the other points. The points take a looser SCF tolerance than the default, which moved a test's energy by under 0.2 meV. Where the carrier leaves its orbital on the defect, the difference of the two curves is extended as a straight line. Levels have Kumagai and Oba's correction (Phys. Rev. B 89, 195205), and count from that method's own band edges. The ions beyond the cell are added, as a second vibration that a point charge displaces, to the relaxation energies, Huang–Rhys factors, light, barriers and cross-sections. Cross-sections follow Alkauskas, Yan and Van de Walle (Phys. Rev. B 90, 075202), on each method's anharmonic curves. All take HSE06's electron–phonon coupling with the bands within 26 meV of the edge, uncorrected for the cell's charge, and a point charge's Sommerfeld factor at HSE06's harmonic mean mass. That analysis is by our own code. There is no spin–orbit coupling, dispersion term, vibrational entropy or narrowing of the gap by vibrations.", "lab_check": {"result": "This kind missed most of the marks that were set before it was compared with measurements. Only its levels passed. The figures are HSE06's, mostly for Si, Ge and GaN, and no gate oxide or silicon nitride was checked.", "levels": "Passed in HSE06 and DD-r²SCAN, and missed in the other two. 55 of 57 were found, and missed by 0.13 eV on average (10% of the gap), and by up to 0.67. DD-r²SCAN's missed by 0.13, HISS's by 0.18 and r²SCAN's by 0.28. Differences within a host missed by 0.14 eV, which is 90% of their mean size, though those over 0.2 eV had the right sign in 93% of pairs. The only three in oxides (Ga₂O₃ and ZnO) were all about 0.4 eV too shallow (34 to 71% of their depth). HSE06's gaps of GaN and AlN are 8% too narrow, and the other hybrids' 5 to 16% too wide. Oxides' gaps may be further off.", "relaxation_energies": "Missed. 20 were too large by 0.17 eV on average (53% of the measured mean), as an offset and not a factor, and the other hybrids' were larger still. In GaN about 0.07 eV of that comes from how the measured ones are defined. Changes within a host were good to 28%, and those over 0.1 eV had the right sign in 96% of pairs. Ten phonon energies were 37% too low, largely as they leave out the ions beyond the cell.", "light": "Missed. All 16 energies were too low, by 0.45 eV on average (17%; DD-r²SCAN's missed by 12% and HISS's by 11%) and by up to 1.3 in ZnO, though changes over 0.2 eV within a host all had the right sign. Ten widths in GaN were within 11% on average, but their order was unreliable.", "cross_sections": "Missed badly. 30 of 44 got a value. The 16 that release under three times their relaxation energy were off by a median factor of 10, and by up to 10⁵. The other 14 were off by a median factor of about 6,000, and by up to 10¹⁰ or more, nearly all too low, as were all 7 at attractive centres.", "barriers": "Missed. The cross-sections' own had a value for only 11, which missed by 0.02 eV on average, or as much as their size. Of the 16 classical barriers on the curves, 8 were under 0.1 eV, and the rest were 0.12 to 2.3 eV. So a high barrier or a small cross-section here doesn't show that the real capture is slow."}, "known_error": "A random sample, of 69 levels of 25 defects, was repeated in HSE06 in a cell about twice as large, at one k-point. In gaps over 2 eV the levels moved by 0.3% of the gap on average, the relaxation energies by 1.5% of their mean and the barriers by 5% of theirs. In narrower gaps those were 1.3%, 7% and 27%, the last mostly in a few cases. Cross-sections typically moved under twofold, but at worst by over 10⁵ (in Ge). By the later, fuller set of those repeats, about one in nine distances between the minima, and one in seven Huang–Rhys factors, moved by 10% or more. Searching 26 crossings in all coordinates changed their barriers by about 20% of their mean, and lowered 5 by over 0.1 eV. In a small cell, VASP's HSE06 repeated 172 sums of the two relaxation energies to 0.3% of their mean in the wider gaps, and to 0.5% in the narrower. In one more it ended in another electronic state, and was 55% higher. A barrier that rests on an extended curve is rough. Searching 61 defects again, with three times the random moves, found a lower state at 7 of their 183 stable charges (4%).", "definitions": "Q is the mass-weighted distance along the straight line from the higher charge's minimum (x = 0) to the lower's (x = 1). A charge's relaxation energy is its energy at the other's structure above its own minimum. Its phonon energy is from the cell's curvature along Q about that minimum, and its Huang–Rhys factor counts the phonons in its relaxation. A barrier on the curves is the least classical energy at which the two states meet, with the carrier at its band's edge. Tunnelling or a crossing off the line can make a real activation energy far lower, and a repulsive centre's field adds to it. Marcus's is (released − λ)²/4λ, for the mean relaxation energy λ, where the two are within twofold. A capture is inverted if it releases more than the final charge's relaxation energy. Light's energies are vertical ones, between the level and that band's edge. They're given where they lie in the gap and both charges keep the carrier on the defect, and don't show that it glows. A width is at half height, for a Gaussian. It takes one vibration along the line for all those in the cell, and so is narrower than they would give wherever soft and stiff ones both take part. A cross-section is for direct capture by many phonons alone, into one final structure, and is the coefficient over √(3kT/m), with the density-of-states mass. It leaves out capture through excited or hydrogen-like states, other vibrations, Auger capture and light, so a real one can be far larger. The carrier is taken to be in its band, though many oxides trap holes by themselves. A host's atom between the sites, with an empty site beside it, has sometimes just swung aside by about 1 Å, with its bonds whole. A small v is a vacancy.", "notes_with_values_in_HSE06_unless_they_name_another_method": ["In this host HSE06 traps a hole with no defect, about 0.11 eV from its band's edge. So a defect binds one only by as much as its level is deeper than that.", "Some of these results are doubtful; see the notes after them."], "band_gap_eV": {"HSE06": 5.72, "DD-r²SCAN": 6.58, "HISS": 6.58, "r²SCAN": 4.59}, "level_above_valence_band_eV": {"HSE06": 0.5, "DD-r²SCAN": 0.96, "HISS": 0.96, "r²SCAN": -0.11}, "distance_between_the_minima_u½Å": {"HSE06": 3.51, "DD-r²SCAN": 3.62, "HISS": 3.71, "r²SCAN": 3.12}, "longest_move_of_an_atom_Å": {"HSE06": 0.21, "DD-r²SCAN": 0.22, "HISS": 0.22, "r²SCAN": 0.18}, "part_of_each_relaxation_energy_from_ions_beyond_the_cell_eV": 0.28, "states": [{"charge": 3, "net_spin_μB": 2, "structure_in_HSE06": "One Cu lies between the sites, with 4 O at 1.80 to 1.82 Å and 2 Hf at 2.58 to 2.59 Å. One Ba lies 0.46 Å from a 7-fold site of Hf, with 9 O at 2.41 to 3.32 Å. Those two atoms are 3.25 Å apart.", "relaxation_is_a_rough_one_from_an_extended_curve_in": "HSE06 and r²SCAN", "relaxation_energy_eV": {"HSE06": 1.12, "DD-r²SCAN": 1.2, "HISS": 1.36, "r²SCAN": 0.8}, "phonon_energy_meV": {"HSE06": 26, "DD-r²SCAN": 26, "HISS": 26, "r²SCAN": 22}, "Huang_Rhys_factor": {"HSE06": 36.0, "DD-r²SCAN": 39.0, "HISS": 44.0, "r²SCAN": 27.0}}, {"charge": 2, "net_spin_μB": 1, "structure_in_HSE06": "One Cu lies between the sites, with 4 O at 1.80 to 1.82 Å and 2 Hf at 2.58 to 2.59 Å. One Ba lies 0.43 Å from a 7-fold site of Hf, with 8 O at 2.35 to 3.25 Å. Those two atoms are 3.21 Å apart.", "relaxation_energy_eV": {"HSE06": 1.53, "DD-r²SCAN": 1.57, "HISS": 1.63, "r²SCAN": 1.11}, "phonon_energy_meV": {"HSE06": 30, "DD-r²SCAN": 29, "HISS": 30, "r²SCAN": 29}, "Huang_Rhys_factor": {"HSE06": 46.0, "DD-r²SCAN": 47.0, "HISS": 49.0, "r²SCAN": 32.0}}], "electron_capture": {"reaction": "Ba_Hf–Cu_i(+3) + e⁻ → Ba_Hf–Cu_i(+2)", "centre": "attractive", "energy_released_eV": {"HSE06": 5.22, "DD-r²SCAN": 5.62, "HISS": 5.61, "r²SCAN": 4.7}, "barrier_rests_on_an_extended_curve_in": "HSE06, DD-r²SCAN, HISS and r²SCAN", "barrier_on_the_curves_eV": {"r²SCAN": "over 2.5"}, "Marcus's_barrier_eV": {"HSE06": "over 2.5", "DD-r²SCAN": "over 2.5", "HISS": "over 2.5", "r²SCAN": "over 2.5"}, "emitted_light_eV": {"HSE06": 3.69, "DD-r²SCAN": 4.04, "HISS": 3.98, "r²SCAN": 3.59}, "its_width_at_0_K_eV": {"HSE06": 0.59, "DD-r²SCAN": 0.59, "HISS": 0.59}, "doubts_on_the_cross_section": "In HSE06 the capture releases over three times its relaxation energy, where one vibration gives far too little, and other routes usually take over. An attractive centre often captures much faster through its hydrogen-like states.", "direct_multiphonon_cross_section_at_300_K_cm²": {"HSE06": "under 1e-24", "DD-r²SCAN": "under 1e-24", "HISS": "under 1e-24", "r²SCAN": "under 1e-24"}, "in_HSE06": {"coupling_eV_per_u½Å": 0.0081, "coupling_taken_at": "Ba_Hf–Cu_i(+3)", "Sommerfeld_factor_at_300_K": 31.0}}, "hole_capture": {"reaction": "Ba_Hf–Cu_i(+2) + h⁺ → Ba_Hf–Cu_i(+3)", "centre": "repulsive", "energy_released_eV": {"HSE06": 0.5, "DD-r²SCAN": 0.96, "HISS": 0.96, "r²SCAN": -0.11}, "barrier_rests_on_an_extended_curve_in": "r²SCAN", "barrier_on_the_curves_eV": {"DD-r²SCAN": 0.02, "HISS": 0.04}, "Marcus's_barrier_eV": {"HSE06": 0.13, "DD-r²SCAN": 0.03, "HISS": 0.05, "r²SCAN": 0.3}, "absorbed_light_that_frees_the_carrier_eV": {"HSE06": 2.03, "DD-r²SCAN": 2.54, "HISS": 2.6, "r²SCAN": 0.99}, "doubts_on_the_cross_section": "A point charge overstates the repulsion of so heavy or weakly screened a carrier.", "direct_multiphonon_cross_section_at_300_K_cm²": {"HSE06": 1.7e-20, "DD-r²SCAN": 5.8e-19, "HISS": 2.4e-19, "r²SCAN": 6.2e-24}, "its_range_among_the_hybrids_in_decades": 1.5, "in_HSE06": {"coupling_eV_per_u½Å": 0.053, "coupling_taken_at": "Ba_Hf–Cu_i(+3)", "Sommerfeld_factor_at_300_K": 6.9e-06, "coefficient_at_300_K_cm³_per_s": 1.1e-13, "cross_section_cm²": {"150 K": 9.6e-23, "450 K": 2e-19}, "its_activation_energy_near_300_K_eV": 0.17}}, "agreement_between_methods": {"the_level_lies": {"in the gap's lower half": "HSE06, DD-r²SCAN and HISS", "outside the gap": "r²SCAN"}, "the_lower_barrier_on_the_curves_is": {"the hole's": "HSE06, DD-r²SCAN, HISS and r²SCAN"}, "the_electron's_capture_is": {"inverted": "HSE06, DD-r²SCAN, HISS and r²SCAN"}, "the_hole's_capture_is": {"not inverted": "HSE06, DD-r²SCAN, HISS and r²SCAN"}, "range_of_λ_among_the_hybrids_as_percent_of_its_mean": 12}, "atoms_in_HSE06": {"orbital_that_takes_the_carrier": "By Löwdin's projections at x = 0.5 and one k-point, which can make like atoms differ, it has 51% on O13 (mostly p) and 25% on O6 (mostly p), and 10% on the half of the atoms that is furthest from the defect.", "bonds_and_near_distances_that_change_most_Å_from_+3_to_+2": ["O6–O13 2.10 → 2.35", "O13–Hf6 2.130 → 1.986", "Hf3–O13 2.319 → 2.175", "O14–Hf4 2.159 → 2.278", "O6–Hf5 2.193 → 2.079", "O11–Ba1 3.149 → 3.246", "O12–Ba1 3.316 → 3.410"], "columns": "atom | place at x = 0, in Å from the defect's middle | move to x = 1, in Å | moments at x = 0 and 1, in μB | Bader charges likewise", "nearest_atoms": ["Cu1 | 0.52 -1.40 0.64 | 0.01 -0.02 0.01 | 0.00 0.00 | 1.24 1.24", "Ba1 | -0.52 1.40 -0.64 | 0.02 -0.03 0.06 | 0.06 0.04 | 1.60 1.59", "O1 | 0.58 -0.75 -1.03 | 0.00 -0.02 0.01 | 0.00 0.00 | -1.19 -1.20", "O2 | 0.15 0.15 1.48 | 0.02 -0.03 0.04 | 0.01 0.00 | -1.20 -1.20", "O3 | 0.97 -2.98 -0.13 | 0.00 -0.01 0.00 | 0.00 0.00 | -1.21 -1.21", "O4 | 0.49 -2.17 2.29 | 0.00 -0.02 0.01 | 0.00 0.00 | -1.22 -1.22", "O5 | 1.71 2.13 -0.06 | 0.02 0.00 0.00 | 0.44 0.44 | -1.08 -1.08", "O6 | -1.83 2.75 -2.16 | 0.20 -0.02 0.04 | 0.29 0.00 | -1.20 -1.38", "O7 | -2.01 2.78 0.81 | -0.01 0.00 -0.01 | 0.00 0.00 | -1.38 -1.38", "O8 | -1.87 -0.12 -2.21 | -0.02 0.02 0.02 | 0.01 0.01 | -1.39 -1.39", "Hf1 | 2.47 -1.59 -1.04 | -0.01 0.00 0.00 | 0.00 0.00 | 2.72 2.71", "Hf2 | -1.45 -1.07 2.28 | 0.00 -0.01 0.01 | 0.00 0.00 | 2.72 2.72", "O9 | -1.80 -2.58 0.76 | 0.00 0.00 0.00 | 0.00 0.00 | -1.41 -1.41", "O10 | 2.87 -0.17 0.54 | 0.00 0.00 0.01 | 0.00 0.00 | -1.40 -1.40", "O11 | 1.30 2.90 -2.73 | 0.05 0.03 -0.02 | 0.01 0.00 | -1.37 -1.37", "O12 | 0.32 4.57 -1.14 | 0.04 0.05 -0.01 | 0.00 0.00 | -1.37 -1.37", "Hf3 | -3.08 3.72 -0.79 | 0.03 -0.06 -0.12 | 0.00 0.00 | 2.77 2.78", "Hf4 | -2.52 1.34 -3.60 | -0.04 0.13 0.08 | 0.00 0.00 | 2.78 2.78", "Hf5 | -0.36 4.07 -3.12 | 0.01 -0.02 0.01 | 0.01 0.00 | 2.77 2.77", "O13 | -3.83 2.84 -2.80 | -0.05 0.06 0.03 | 0.59 0.00 | -0.96 -1.34", "O14 | -1.41 -0.11 -4.75 | -0.01 0.01 0.02 | 0.00 0.00 | -1.40 -1.40", "Hf6 | -5.51 4.11 -3.08 | 0.05 -0.06 0.01 | 0.02 0.00 | 2.77 2.77"]}, "curves_in_HSE06": {"columns": "x | Q in u½Å | the cell's energy in eV above its own minimum, of Ba_Hf–Cu_i(+3) | of Ba_Hf–Cu_i(+2). Brackets mark a point that the curve leaves out, as one charge's electrons are changing their state there or before it, and a dash one that wasn't obtained.", "points": ["-1.54 | -5.39 | 1.859 | –", "-1.14 | -4.02 | 1.410 | –", "-0.77 | -2.69 | 0.612 | –", "-0.39 | -1.37 | 0.153 | (1.332)", "0.00 | 0.00 | 0.000 | 1.247", "0.25 | 0.88 | 0.059 | 0.706", "0.50 | 1.76 | 0.225 | 0.316", "0.75 | 2.63 | 0.477 | 0.080", "1.00 | 3.51 | (0.764) | 0.000", "1.33 | 4.68 | (0.996) | 0.144", "1.68 | 5.89 | – | 0.607", "2.02 | 7.09 | – | 1.410", "2.37 | 8.33 | – | 2.612"]}, "host_crystal": {"primitive_cell_Å": ["5.1136 0.0000 -0.0068", "0.0000 5.1816 0.0000", "-0.8647 0.0000 5.2237"], "supercell_matrix": [[-1, 2, -1], [1, 2, 1], [2, -1, -1]], "nearest_image_Å": 12.4, "means_over_directions_in_r²SCAN": {"optical_permittivity": 4.55, "static_permittivity": 17.6, "mean_longitudinal_optical_phonon_meV": 83}, "masses_of_one_band_and_valley_in_HSE06": {"electron": {"density_of_states": 1.6, "harmonic_mean": 1.3}, "hole": {"density_of_states": 3.1, "harmonic_mean": 2.7}}}, "notes_on_the_results": {"notes_with_values_in_HSE06_unless_they_name_another_method": ["The search for starts, in HSE06 or r²SCAN, met a state well under its own lowest Ba_Hf–Cu_i(+3), at this charge or another, in which the host had rearranged further or another defect had formed. That state wasn't taken as a start.", "In the search for starts Ba_Hf–Cu_i(+3) had another spin within 0.1 eV, so its spin is undecided.", "The search for starts, in HSE06 or r²SCAN, met a state a little under its own lowest Ba_Hf–Cu_i(+2), at this charge or another, in which the host had rearranged further or another defect had formed. That state wasn't taken as a start.", "At the other charge's structure Ba_Hf–Cu_i(+2) has a lower electronic state than the one whose values are given: by 0.08 eV in HSE06 (net spin 3 μB), 0.22 eV in DD-r²SCAN (net spin 3 μB) and 0.22 eV in HISS (net spin 3 μB).", "In the search for starts this pair at +3 lay above its separated parts at every Fermi level, so there it isn't bound, and would last only while they can't move.", "When the lowest Ba_Hf–Cu_i(+3) was given an electron, it relaxed to a state 0.29 eV above the lowest Ba_Hf–Cu_i(+2).", "In r²SCAN the level lies outside the gap, so one of the two charges would give up its carrier to a band.", "In r²SCAN the carrier changes its orbital on the defect between the minima. The curves keep to one orbital, so barriers beyond that change are less sure.", "With no defect, this host traps two holes in HSE06 as an O–O bond, and this level is little deeper than that, if at all. "]}, "run_times": ["HSE06 relaxation and search for lower electronic states in our DFT code, 4 runs (145 atoms): 35 to 63 s each on one H100.", "HSE06 in our DFT code: both charges' relaxations, the points of both curves, and the searches for lower electronic states (145 atoms): 326 s on one H100.", "HSE06 relaxation of the perfect supercell, and band edges in the primitive cell, in our DFT code (144 atoms): 19 s on one H200.", "HSE06 electron–phonon couplings with the band edges in our DFT code (145 atoms): 212 s on one H100.", "DD-r²SCAN in our DFT code: both charges' relaxations, the points of both curves, and the searches for lower electronic states (145 atoms): 407 s on one H100.", "DD-r²SCAN relaxation of the perfect supercell, and band edges in the primitive cell, in our DFT code (144 atoms): 17 s on one H200.", "HISS in our DFT code: both charges' relaxations, the points of both curves, and the searches for lower electronic states (145 atoms): 431 s on one H100.", "HISS relaxation of the perfect supercell, and band edges in the primitive cell, in our DFT code (144 atoms): 49 s on one H200.", "r²SCAN in our DFT code: both charges' relaxations, the points of both curves, and the searches for lower electronic states (145 atoms): 1,731 s on 32 vCPUs (Intel Xeon 6975P-C).", "r²SCAN relaxation of the perfect supercell, and band edges in the primitive cell, in our DFT code (144 atoms): 20 s on 32 vCPUs (AMD EPYC)."]}